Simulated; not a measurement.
{"material": "R-3m PdCoO₂(0001) on Pm-3m TaIr₃(111)", "family": "joints between two conductors", "design": {"substrate": "TaIr3", "film": "PdCoO2", "fit": 1}, "method": "One abrupt interface between two stoichiometric slabs in vacuum, at 0 K, with the film strained to the substrate. Each crystal was relaxed beforehand in r²SCAN+rVV10 in VASP. The learned potential PET-MAD ranked its faces and endings, and with D3 chose the arrangement, and but for a ferromagnet set the film's thinning and inner displacements and each slab's far face, which DFT holds as they are. r²SCAN+rVV10 in our DFT code (PAW, 480 eV, dipole correction) relaxed up to 6 Å on each side of the interface, and the same atoms of each slab alone, for up to three pairs of endings. The values are those of the pair with the highest work of separation less what its two cuts cost in the potential.", "check_against_measurements": {"summary": "The works were compared with published values for 30 pairs. The 6 pairs of solid elements, whose values rest on estimated surface energies, were 0.27 J/m² off (root mean square), but the 24 of a metal on a carbide, nitride or boride, mostly measured as liquid drops and then raised by 28% (the median by which the solid metals' calculated surface energies exceed their liquids' measured surface tensions), were 1.3 J/m² too high on average, and their differences hardly beat predicting none (1.15 against 1.26 J/m²). The work functions of 41 faces, nearly all of elements, were 0.31 eV off, and 0.11 eV too low on average. Works between other compounds, and the distance, are unchecked. About a fifth of the library was added after this comparison: most of its magnets, ordered alloys and semimetals, every crystal of over 24 atoms, and those with Pr, Nd or a noble gas.", "properties": {"work of separation": {"bar": "missed, with an error in a change of 1.18 J/m², against a bar of 0.45 and 1.44 for predicting no change", "least_change_taken_as_resolved": "1.45 J/m²"}, "contact potential": {"bar": "missed, with an error in a change of 0.41 eV, against a bar of 0.30 and 0.82 for predicting no change", "least_change_taken_as_resolved": "0.45 eV"}}}, "warnings": ["Nothing tests whether the two crystals would react, or whether this interface could be grown. Other faces, endings or oxygen contents can give very different values."], "substrate": {"formula": "TaIr3", "space_group": "Pm-3m", "lattice_lengths_A": [3.886, 3.886, 3.886], "face": "(111)", "cells_in_the_ending": 1, "outer_planes_before_relaxing": "TaIr₃, TaIr₃ at 2.2 Å", "bare_work_function_eV": 5.44}, "film": {"formula": "PdCoO2", "space_group": "R-3m", "lattice_lengths_A": [2.817, 2.817, 17.74], "face": "(0001)", "cells_in_the_ending": 1, "outer_planes_before_relaxing": "Pd, O at 2.0 Å, Co at 3.0 Å", "bare_work_function_eV": 4.7}, "fit": "4 cells of PdCoO₂(0001) on 1 of TaIr₃(111), with [11-20] along [10-1], in 26.2 Å² and 56 atoms; the film is strained by −2.5% and −2.5% in the plane and +1.2% along its normal", "values": {"work_of_separation_J_per_m2": 5.77, "shortest_distance_across_A": 2.73, "contact_potential_eV": -0.73}, "standard_errors": {}, "definitions": {"work_of_separation_J_per_m2": "The energy to part the interface into two relaxed slabs, with the film still strained.", "shortest_distance_across_A": "The shortest distance between an atom of the substrate and one of the film.", "contact_potential_eV": "The film's work function less the substrate's, on the bare faces that join."}, "search": ["the learned potential PET-MAD, with D3's dispersion, relaxed 32 placings of 2 pairs of endings, and has a work of separation of 5.79 J/m² for this one", "TaIr₃ ends, before relaxing and in one cell of its face, in TaIr₃, TaIr₃ at 2.2 Å", "PdCoO₂ ends, before relaxing and in one cell of its face, in Pd, O at 2.0 Å, Co at 3.0 Å"], "other_endings": [], "bonding": "shortest distance across 2.73 Å (Pd–Ir, the film's atom first); contacts within 1.17 times their covalent radii and 0.7 Å of both atoms' shortest: Pd–Ir 34.4 per nm² at 2.73–2.81 Å, Pd–Ta 11.5 per nm² at 2.73 Å", "structure": {"cell_A": [[5.496, 0.0, 0.0], [-2.748, 4.759, 0.0], [0.0, 0.0, 38.4]], "symbols": "Ta Ir Ir Ir Ta Ir Ir Ir Ta Ir Ir Ir Ta Ir Ir Ir Ta Ir Ir Ir Ta Ir Ir Ir O Co O Pd O Co O Pd O Co O Pd O Co O Pd O Co O Pd O Co O Pd O Co O Pd O Co O Pd", "substrate_atoms": 24, "positions_from_the_learned_potential_A": [[2.75, 1.58, 7.59], [-1.36, 3.95, 7.56], [0.0, 1.61, 7.56], [1.36, 3.95, 7.56], [-0.0, 3.17, 9.68], [4.12, 0.79, 9.76], [2.75, 3.17, 9.76], [1.37, 0.79, 9.76], [2.75, 4.76, 12.0], [1.37, 2.38, 12.0], [0.0, 4.76, 12.0], [4.12, 2.38, 12.0], [2.75, 1.59, 14.23], [-1.38, 3.97, 14.24], [0.0, 1.58, 14.24], [1.38, 3.97, 14.24], [0.0, 3.17, 16.53], [4.12, 0.79, 16.49], [2.75, 3.17, 16.49], [1.37, 0.79, 16.49], [5.49, 0.0, 18.75], [1.37, 2.38, 18.7], [-0.0, 4.76, 18.7], [-1.37, 2.38, 18.7], [2.74, 3.17, 30.84], [-1.38, 3.97, 29.95], [-0.01, 4.76, 28.93], [-0.01, 4.75, 26.97], [-0.0, 4.75, 24.98], [2.74, 3.17, 24.0], [-1.39, 3.96, 23.01], [-1.36, 3.96, 20.91], [-0.01, 3.17, 30.84], [1.37, 3.97, 29.95], [2.74, 4.76, 28.93], [2.74, 4.75, 26.97], [2.74, 4.76, 24.98], [-0.01, 3.17, 23.99], [1.38, 3.97, 23.01], [1.36, 3.96, 20.91], [4.12, 0.79, 30.84], [-0.01, 1.59, 29.95], [1.37, 2.38, 28.93], [1.37, 2.37, 26.97], [1.37, 2.38, 24.98], [4.12, 0.79, 24.0], [-0.0, 1.58, 23.01], [0.01, 1.6, 20.92], [1.37, 0.79, 30.84], [2.74, 1.59, 29.95], [4.12, 2.38, 28.93], [4.12, 2.37, 26.97], [4.12, 2.38, 24.98], [1.37, 0.79, 24.0], [2.74, 1.58, 23.03], [2.75, 1.59, 20.98]], "relaxed_positions_A": [[2.75, 1.58, 7.59], [-1.36, 3.95, 7.56], [0.0, 1.61, 7.56], [1.36, 3.95, 7.56], [-0.0, 3.17, 9.68], [4.12, 0.79, 9.76], [2.75, 3.17, 9.76], [1.37, 0.79, 9.76], [2.75, 4.76, 12.0], [1.37, 2.38, 12.0], [0.0, 4.76, 12.0], [4.12, 2.38, 12.0], [2.75, 1.59, 14.22], [-1.37, 3.97, 14.25], [0.0, 1.58, 14.25], [1.38, 3.97, 14.25], [0.0, 3.17, 16.5], [4.12, 0.79, 16.49], [2.75, 3.18, 16.49], [1.37, 0.79, 16.49], [5.5, -0.0, 18.71], [1.35, 2.39, 18.69], [-0.0, 4.73, 18.69], [-1.35, 2.39, 18.69], [2.75, 3.18, 30.89], [-1.37, 3.97, 29.99], [0.0, 4.76, 28.98], [0.0, 4.76, 27.02], [0.0, 4.75, 25.01], [2.75, 3.17, 24.02], [-1.37, 3.96, 23.03], [-1.36, 3.96, 20.92], [0.0, 3.18, 30.89], [1.37, 3.97, 29.99], [2.75, 4.76, 28.98], [2.75, 4.76, 27.02], [2.75, 4.75, 25.02], [0.0, 3.17, 24.02], [1.38, 3.96, 23.03], [1.37, 3.96, 20.92], [4.12, 0.8, 30.89], [0.0, 1.59, 29.99], [1.38, 2.38, 28.98], [1.38, 2.38, 27.02], [1.38, 2.38, 25.01], [4.13, 0.79, 24.03], [0.0, 1.58, 23.03], [0.0, 1.59, 20.92], [1.38, 0.8, 30.89], [2.75, 1.59, 29.99], [4.12, 2.38, 28.98], [4.12, 2.38, 27.02], [4.13, 2.38, 25.01], [1.37, 0.79, 24.02], [2.75, 1.58, 23.04], [2.75, 1.58, 20.99]], "largest_force_eV_per_A": 0.015}, "run_times": ["structure search with the learned potential PET-MAD and D3 (56 atoms): 144 s on 16 vCPUs (AMD EPYC).", "r²SCAN+rVV10 relaxation of a slab in our DFT code, 3 runs (24 to 56 atoms): 39 to 112 s each on 16 vCPUs (AMD EPYC).", "r²SCAN+rVV10 single point of a slab in our DFT code, 3 runs (24 to 56 atoms): 47 to 180 s each on 16 vCPUs (AMD EPYC, Intel Xeon)."]}